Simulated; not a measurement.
{"material": "amorphous Hf₇₃Ta₂₇ oxide", "family": "amorphous high-κ oxides", "design": {"base": "Hf", "second": "Ta", "second_percent": 27, "third": null, "third_percent": 0, "fourth": null, "fourth_percent": 0, "nitrogen": 0}, "nominal_atomic_percent": {"Hf": 23.29, "O": 68.1, "Ta": 8.61}, "method": "One cell of this glass, which learned potentials quenched from the melt and DFT then relaxed. One cell's values scatter about the glass's. Springs kept the hot anions from pairing. So fast a quench leaves more disorder than a real glass has, and the composition may really crystallise or unmix. VASP then calculated the cells in r²SCAN+rVV10 at one k-point, without spin. A cell counts as relaxed if no force is over 0.15 eV/Å. A learned potential proposes how the ions follow a strain or a field, and directions in which it slides are pinned. That can leave one cell's modulus a fifth too high. The moduli are Voigt's averages, an upper bound. Neighbours are counted within 1.32 times the cation's usual distance to its three nearest anions, and their means are over the cations. The mean bond length averages each kind of bond's median. The formation energy is from the elements' crystals and molecules, whose runs had their own cutoff and k-meshes, with no correction. The electrons' responses are plain r²SCAN's. The spectrum is of independent electrons on a finer mesh, with the empty bands raised by HSE06's shift. Tauc's line is fitted where α is 30,000 to 200,000 per cm, and no gap is given where it ends well below the cells' lowest transitions. The index is at 633 nm, from ε∞ in a finite field, with that spectrum's dispersion.", "check_against_measurements": {"summary": "Against measurements on dense films and bulk glasses of oxides and oxynitrides, this method's mean error, and its root-mean-square error in a change, were: density 1% low and 5% (45 cases); Young's modulus 18% low and 21% (29 cases); index 1% high and 3% (34 cases); dielectric constant κ 3% low and 37% (76 cases); Tauc gap 13% low and 23% (31 cases, and 1 with no value). Over amorphous materials of all sorts, they were 1% high and 2% for 50 bond lengths, and 1% high and 13% for 53 coordination numbers. No formation energy or thermal conductivity was compared.", "properties": {"density": {"bar": "met", "least_change_taken_as_resolved": "12%"}, "Young's modulus": {"bar": "missed, with an error in a change of 21% (23% among films), against a bar of 11% and 64% for predicting no change", "least_change_taken_as_resolved": "26%"}, "refractive index": {"bar": "missed, with an error in a change of 4.1% among films, against a bar of 3.5% and 19% for predicting no change", "least_change_taken_as_resolved": "7%"}, "dielectric constant κ": {"bar": "missed, with an error in a change of 37% (45% among films), against a bar of 15% and 90% for predicting no change", "least_change_taken_as_resolved": "57%"}, "Tauc gap": {"bar": "missed, with an error in a change of 23%, against a bar of 9% and 39% for predicting no change", "least_change_taken_as_resolved": "26%"}, "mean bond length": {"bar": "missed, with an error in a change of 2.7% among films, against a bar of 2% and 22% for predicting no change", "least_change_taken_as_resolved": "4%"}, "mean coordination number": {"bar": "missed, with an error in a change of 13% (15% among films), against a bar of 10% and 69% for predicting no change", "least_change_taken_as_resolved": "17%"}}}, "atoms_in_the_cell": {"Hf": 23, "O": 71, "Ta": 10}, "density_g_per_cm3": 8.649, "youngs_modulus_gpa": 119.398, "mean_coordination": 6.121, "mean_bond_length_angstrom": 2.061, "formation_energy_ev_per_atom": -3.458, "static_dielectric_constant": 17.907, "refractive_index": 2.085, "tauc_gap_ev": 4.81, "bulk_modulus_gpa": 97.043, "shear_modulus_gpa": 46.102, "electronic_dielectric_constant": 4.2, "hse06_gap_between_levels_at_gamma_ev": 4.729, "failures": [], "structure_from_the_learned_potential": {"cubic_cell_side_angstrom": 11.092, "positions_angstrom": {"Hf": [[8.573, 7.561, 2.859], [9.332, 10.872, 4.029], [4.895, 7.985, 9.2], [6.346, 10.676, 6.67], [1.049, 9.146, 3.959], [4.569, 2.014, 5.442], [0.545, 6.019, 2.852], [6.38, 2.265, 9.338], [2.946, 3.047, 2.94], [10.202, 2.709, 3.24], [2.863, 10.18, 7.212], [1.55, 5.817, 10.655], [9.201, 5.098, 8.581], [7.851, 6.213, 0.025], [2.542, 8.563, 0.174], [8.963, 8.617, 6.281], [4.109, 10.312, 3.454], [6.302, 9.217, 0.979], [1.46, 0.385, 1.638], [1.54, 6.543, 6.08], [9.29, 5.301, 4.891], [8.038, 2.993, 6.4], [10.201, 9.33, 0.98]], "O": [[9.175, 7.539, 0.77], [7.222, 2.015, 11.045], [0.047, 10.529, 2.875], [8.007, 10.341, 0.285], [9.1, 0.599, 9.632], [3.456, 6.329, 10.236], [8.203, 6.613, 9.181], [3.274, 1.055, 6.919], [1.491, 4.75, 6.899], [4.789, 9.572, 7.373], [4.649, 1.297, 9.732], [5.075, 3.784, 9.911], [2.432, 9.613, 2.344], [1.002, 9.777, 0.33], [3.104, 0.915, 2.82], [0.995, 7.647, 9.835], [8.744, 9.545, 2.567], [11.017, 4.327, 3.983], [1.816, 6.988, 1.2], [0.996, 2.287, 2.376], [10.192, 7.522, 7.548], [0.117, 5.141, 1.059], [3.458, 6.177, 5.632], [9.614, 4.445, 6.717], [1.579, 8.272, 7.143], [9.307, 5.739, 2.875], [4.505, 8.728, 0.335], [7.087, 4.885, 6.167], [10.751, 2.341, 9.53], [5.486, 5.875, 4.389], [7.75, 3.51, 8.399], [9.856, 9.118, 9.969], [6.373, 1.773, 6.477], [8.969, 4.542, 10.557], [11.067, 5.139, 9.419], [3.831, 3.489, 1.003], [3.159, 9.035, 9.25], [9.174, 1.46, 7.023], [0.606, 1.942, 7.115], [10.94, 6.541, 5.037], [4.39, 6.076, 1.843], [9.701, 2.794, 1.161], [0.954, 10.579, 8.263], [8.489, 1.124, 2.638], [10.432, 9.437, 5.13], [7.45, 9.06, 7.577], [6.538, 9.063, 9.934], [4.451, 3.766, 6.641], [2.479, 9.959, 5.183], [6.673, 4.786, 0.94], [2.724, 3.021, 8.688], [10.376, 1.325, 4.566], [5.925, 6.576, 10.443], [10.833, 7.972, 2.64], [6.891, 7.504, 1.806], [2.432, 5.025, 3.174], [1.629, 3.758, 10.816], [2.336, 1.124, 0.001], [8.336, 7.244, 4.926], [4.773, 2.879, 3.731], [9.695, 10.089, 7.771], [10.419, 0.365, 0.743], [5.196, 6.676, 7.668], [4.434, 8.304, 3.617], [5.078, 0.037, 5.07], [5.641, 10.504, 2.246], [1.955, 7.31, 4.046], [6.909, 0.305, 8.525], [2.571, 2.728, 5.047], [8.582, 3.404, 4.465], [7.895, 10.253, 5.36]], "Ta": [[3.885, 6.539, 3.607], [8.14, 10.001, 9.258], [5.27, 5.434, 6.272], [8.674, 1.106, 0.767], [10.467, 0.907, 8.207], [2.108, 2.971, 6.915], [0.162, 8.744, 8.549], [4.996, 5.13, 0.308], [3.365, 2.503, 10.38], [10.744, 3.683, 10.861]]}}, "structure_relaxed_by_dft": {"cubic_cell_side_angstrom": 11.062, "positions_angstrom": {"Hf": [[8.544, 7.535, 2.86], [9.308, 10.863, 4.023], [4.867, 7.965, 9.204], [6.339, 10.636, 6.667], [1.047, 9.13, 3.937], [4.554, 2.004, 5.444], [0.55, 6.01, 2.845], [6.344, 2.25, 9.23], [2.946, 3.029, 2.926], [10.158, 2.728, 3.201], [2.861, 10.139, 7.211], [1.56, 5.814, 10.644], [9.196, 5.115, 8.552], [7.836, 6.194, 0.035], [2.536, 8.562, 0.209], [8.957, 8.594, 6.263], [4.093, 10.299, 3.452], [6.297, 9.201, 0.992], [1.421, 0.395, 1.62], [1.533, 6.546, 6.062], [9.269, 5.283, 4.877], [8.027, 2.98, 6.387], [10.145, 9.325, 0.984]], "O": [[9.148, 7.528, 0.777], [7.173, 1.985, 10.953], [0.019, 10.502, 2.86], [8.019, 10.298, 0.301], [9.098, 0.582, 9.615], [3.448, 6.351, 10.204], [8.19, 6.621, 9.166], [3.246, 1.046, 6.874], [1.475, 4.753, 6.875], [4.788, 9.533, 7.367], [4.629, 1.26, 9.659], [5.045, 3.762, 9.853], [2.42, 9.598, 2.32], [0.971, 9.753, 0.336], [3.055, 0.914, 2.836], [1.0, 7.626, 9.84], [8.679, 9.518, 2.589], [10.99, 4.321, 3.984], [1.82, 6.98, 1.235], [0.975, 2.317, 2.315], [10.188, 7.473, 7.535], [0.137, 5.12, 1.063], [3.449, 6.176, 5.62], [9.591, 4.424, 6.692], [1.595, 8.27, 7.13], [9.279, 5.706, 2.854], [4.511, 8.686, 0.323], [7.051, 4.854, 6.166], [10.718, 2.338, 9.489], [5.478, 5.86, 4.384], [7.764, 3.505, 8.385], [9.838, 9.08, 9.948], [6.326, 1.787, 6.56], [8.971, 4.55, 10.522], [0.001, 5.132, 9.396], [3.834, 3.447, 1.001], [3.134, 9.043, 9.233], [9.114, 1.406, 6.986], [0.573, 1.942, 7.066], [10.91, 6.541, 5.014], [4.381, 6.036, 1.827], [9.633, 2.814, 1.133], [0.952, 10.564, 8.257], [8.454, 1.12, 2.627], [10.422, 9.428, 5.127], [7.442, 9.015, 7.568], [6.533, 9.019, 9.931], [4.395, 3.756, 6.637], [2.493, 9.92, 5.162], [6.673, 4.741, 0.939], [2.678, 2.968, 8.651], [10.376, 1.345, 4.527], [5.918, 6.532, 10.407], [10.784, 7.956, 2.648], [6.871, 7.466, 1.786], [2.429, 5.008, 3.185], [1.656, 3.754, 10.78], [2.339, 1.089, 11.057], [8.32, 7.215, 4.921], [4.773, 2.871, 3.729], [9.691, 10.035, 7.747], [10.387, 0.393, 0.749], [5.181, 6.662, 7.667], [4.422, 8.294, 3.57], [5.095, 0.044, 5.057], [5.602, 10.513, 2.218], [1.952, 7.295, 4.036], [6.905, 0.278, 8.523], [2.554, 2.716, 5.008], [8.552, 3.393, 4.45], [7.883, 10.218, 5.362]], "Ta": [[3.88, 6.517, 3.591], [8.124, 9.948, 9.241], [5.239, 5.419, 6.271], [8.631, 1.133, 0.747], [10.44, 0.897, 8.174], [2.086, 2.968, 6.871], [0.174, 8.72, 8.542], [5.001, 5.093, 0.299], [3.361, 2.477, 10.338], [10.737, 3.675, 10.824]]}}, "run_times": ["melt and quench on the learned potential PET-MAD-S 1.6 (with VASP's single points, to correct its pressure), 5 runs (97 atoms): 5,917 to 6,650 s each on 4 vCPUs (AMD EPYC).", "r²SCAN+rVV10 relaxation in VASP, 6 runs (97 to 104 atoms): 406 to 1,076 s each on 16 vCPUs (AMD EPYC).", "r²SCAN response to a field in VASP, 4 runs (97 to 104 atoms): 1,819 to 2,866 s each on 16 vCPUs (AMD EPYC).", "r²SCAN+rVV10 force constants in VASP, 4 runs (97 to 104 atoms): 488 to 870 s each on 16 vCPUs (AMD EPYC, Intel Xeon).", "r²SCAN+rVV10 elastic constants in VASP, 6 runs (97 to 104 atoms): 968 to 1,805 s each on 16 vCPUs (AMD EPYC).", "HSE06 levels in VASP, 4 runs (97 to 104 atoms): 205 to 533 s each on 16 vCPUs (AMD EPYC).", "r²SCAN optical spectrum in VASP, 4 runs (97 to 104 atoms): 461 to 1,309 s each on 16 vCPUs (AMD EPYC, Intel Xeon).", "melt and quench on the learned potential PET-MAD-S 1.6 (104 atoms): 5,096 s on 4 vCPUs (Intel Xeon)."]}